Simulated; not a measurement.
{"formula": "Cs3In2Cl9", "space_group": "R-3c", "property": "phonon spectrum", "method": {"name": "harmonic phonons by finite displacements in r²SCAN+rVV10", "program": "The DFT code for the forces and phonopy 4.13 for the interpolation, with our own scripts for the force constants and sums", "known_error": "In our tests of r²SCAN on insulators without moments, the highest optical frequency at Γ, without any longitudinal shift, was typically 1.3% from the measured one (91 crystals) and the entropy at 298 K 1.2% (62), with nine in ten within about 6 and 4%, but one soft polar mode was 30% too low."}, "notes": ["The force constants are from frozen waves at 4 distinct wavevectors, on a superlattice that is at least 18 Å across.", "The LO–TO splitting is from Born charges and ε∞ found by perturbation theory with r²SCAN.", "The optical frequencies at Γ are without the shift of the longitudinal modes.", "The sums over the modes are given whether or not the crystal survives to each temperature, and leave out anharmonicity and thermal expansion.", "An instability between the calculated wavevectors could be missed, as could a weak one to a uniform strain.", "The Debye temperature is that of a Debye spectrum with the same mean frequency, and can lie far from the usual one, which rests on the sound waves.", "The dispersion's lines are in the reciprocal axes of the conventional cell, and run from Γ up to the wave that doubles the primitive cell. A point with * is interpolated, which is least sure for the lowest branches, and can make a real mode imaginary. At ζ = 0 the longitudinal modes have their shift for that direction.", "Wavevectors q are in the reciprocal axes of the conventional cell.", "The remaining notes are on the crystal's structure and ground state.", "The gap of a halide in r²SCAN+rVV10 is typically 25 to 35% too narrow, by our tests."], "structure": {"cell": {"a": 12.637, "c": 18.01}, "sites": [["Cs", "18e", 0.3398, 0, 0.25], ["In", "12c", 0, 0, 0.1505], ["Cl", "18e", 0.8456, 0, 0.25], ["Cl", "36f", 0.0036, 0.1733, 0.4117]], "relaxed_in": "r²SCAN+rVV10", "starting_structure": "a measured one from the Crystallography Open Database"}, "values": {"has_imaginary_modes": false, "highest_frequency_cm-1": 310, "optical_frequencies_at_gamma_cm-1": [38, 42, 42, 45, 45, 46, 46, 49, 50, 52, 52, 52, 54, 54, 59, 59, 62, 64, 64, 65, 68, 68, 73, 73, 74, 74, 83, 85, 85, 86, 86, 90, 90, 97, 97, 99, 102, 107, 112, 112, 112, 112, 113, 117, 125, 125, 128, 128, 132, 132, 133, 140, 147, 158, 158, 160, 160, 175, 175, 175, 175, 190, 190, 193, 193, 203, 207, 251, 253, 280, 280, 283, 283, 288, 289, 294, 294, 295, 295, 299, 303], "highest_longitudinal_frequency_at_gamma_cm-1": 308, "frequencies_at_zone_boundary_cm-1": {"q = (1/2, 0, 1/2)": [27, 27, 29, 29, 42, 42, 44, 44, 46, 46, 49, 49, 51, 51, 52, 52, 53, 53, 59, 59, 65, 65, 67, 67, 73, 73, 74, 74, 77, 77, 87, 87, 88, 88, 91, 91, 92, 92, 101, 101, 107, 107, 115, 115, 119, 119, 121, 121, 124, 124, 129, 129, 135, 135, 146, 146, 158, 158, 162, 162, 174, 174, 176, 176, 191, 191, 194, 194, 211, 211, 252, 252, 281, 281, 285, 285, 288, 288, 293, 293, 300, 300, 304, 304], "q = (0, 1/2, 1)": [31, 34, 35, 36, 36, 37, 38, 44, 44, 46, 48, 50, 50, 51, 52, 52, 54, 54, 58, 64, 65, 66, 68, 68, 68, 70, 71, 71, 78, 78, 86, 86, 88, 89, 91, 93, 95, 96, 96, 101, 104, 110, 112, 113, 116, 117, 120, 126, 126, 127, 128, 131, 132, 135, 144, 148, 156, 158, 162, 164, 171, 172, 174, 178, 188, 189, 193, 199, 208, 219, 251, 252, 279, 282, 285, 285, 285, 291, 293, 295, 297, 298, 301, 310], "q = (0, 0, 3/2)": [35, 35, 35, 35, 41, 41, 45, 45, 45, 45, 47, 47, 49, 49, 49, 49, 51, 51, 64, 64, 64, 64, 66, 66, 71, 71, 71, 71, 81, 81, 88, 88, 88, 88, 93, 93, 93, 93, 94, 94, 107, 107, 119, 119, 121, 121, 121, 121, 121, 121, 131, 131, 131, 131, 150, 150, 159, 159, 159, 159, 173, 173, 173, 173, 193, 193, 193, 193, 214, 214, 252, 252, 280, 280, 280, 280, 294, 294, 299, 299, 299, 299, 299, 299]}, "dispersion_cm-1": {"(ζ, 0, 0)": {"ζ = 0": [0, 0, 0, 38, 42, 42, 45, 45, 46, 46, 49, 50, 52, 52, 52, 54, 54, 59, 59, 62, 64, 64, 65, 68, 73, 73, 74, 74, 78, 83, 85, 85, 86, 86, 90, 90, 97, 99, 99, 102, 107, 112, 112, 112, 113, 113, 117, 125, 125, 128, 128, 132, 133, 138, 140, 147, 158, 160, 160, 167, 175, 175, 175, 175, 190, 190, 193, 196, 203, 207, 251, 253, 280, 280, 283, 288, 289, 292, 294, 295, 295, 299, 303, 308], "ζ = 3/4*": [28, 30, 31, 38, 40, 40, 42, 43, 44, 48, 48, 49, 49, 50, 50, 51, 53, 54, 59, 63, 64, 65, 66, 67, 69, 71, 72, 73, 78, 79, 85, 86, 88, 89, 92, 93, 94, 96, 97, 100, 104, 112, 113, 114, 114, 116, 119, 126, 126, 127, 129, 131, 132, 135, 146, 149, 158, 158, 159, 163, 172, 172, 174, 175, 190, 192, 193, 195, 207, 221, 251, 253, 280, 281, 282, 284, 291, 291, 293, 296, 297, 300, 301, 305], "ζ = 3/2": [31, 34, 35, 36, 36, 37, 38, 44, 44, 46, 48, 50, 50, 51, 52, 52, 54, 54, 58, 64, 65, 66, 68, 68, 68, 70, 71, 71, 78, 78, 86, 86, 88, 89, 91, 93, 95, 96, 96, 101, 104, 110, 112, 113, 116, 117, 120, 126, 126, 127, 128, 131, 132, 135, 144, 148, 156, 158, 162, 164, 171, 172, 174, 178, 188, 189, 193, 199, 208, 219, 251, 252, 279, 282, 285, 285, 285, 291, 293, 295, 297, 298, 301, 310]}, "(ζ, ζ, 0)": {"ζ = 0": [0, 0, 0, 38, 42, 42, 45, 45, 46, 46, 49, 50, 52, 52, 52, 54, 54, 59, 59, 62, 64, 64, 65, 68, 73, 73, 74, 74, 78, 83, 85, 85, 86, 86, 90, 90, 97, 99, 99, 102, 107, 112, 112, 112, 113, 113, 117, 125, 125, 128, 128, 132, 133, 138, 140, 147, 158, 160, 160, 167, 175, 175, 175, 175, 190, 190, 193, 196, 203, 207, 251, 253, 280, 280, 283, 288, 289, 292, 294, 295, 295, 299, 303, 308], "ζ = 1/3*": [24, 28, 36, 36, 37, 40, 41, 44, 45, 48, 49, 49, 50, 51, 51, 54, 54, 55, 57, 59, 64, 64, 67, 68, 70, 71, 73, 76, 76, 80, 86, 86, 88, 88, 91, 92, 94, 96, 98, 102, 104, 111, 112, 113, 115, 117, 118, 125, 127, 127, 130, 130, 132, 136, 143, 148, 157, 157, 161, 164, 172, 174, 174, 178, 189, 191, 193, 197, 207, 216, 251, 252, 281, 281, 285, 286, 286, 287, 293, 295, 298, 300, 301, 309], "ζ = 1/2": [31, 34, 35, 36, 36, 37, 38, 44, 44, 46, 48, 50, 50, 51, 52, 52, 54, 54, 58, 64, 65, 66, 68, 68, 68, 70, 71, 71, 78, 78, 86, 86, 88, 89, 91, 93, 95, 96, 96, 101, 104, 110, 112, 113, 116, 117, 120, 126, 126, 127, 128, 131, 132, 135, 144, 148, 156, 158, 162, 164, 171, 172, 174, 178, 188, 189, 193, 199, 208, 219, 251, 252, 279, 282, 285, 285, 285, 291, 293, 295, 297, 298, 301, 310]}, "(0, 0, ζ)": {"ζ = 0": [0, 0, 0, 38, 42, 42, 45, 45, 46, 46, 49, 50, 52, 52, 52, 54, 54, 59, 62, 62, 64, 64, 65, 68, 68, 73, 73, 74, 74, 83, 85, 85, 86, 86, 90, 90, 97, 97, 99, 102, 107, 112, 112, 113, 113, 117, 125, 125, 128, 128, 132, 132, 133, 138, 140, 147, 158, 158, 160, 160, 175, 175, 175, 175, 190, 190, 193, 193, 207, 232, 251, 253, 280, 280, 283, 283, 289, 294, 294, 295, 295, 297, 299, 303], "ζ = 3/4*": [20, 20, 35, 35, 40, 40, 44, 44, 46, 47, 47, 49, 50, 50, 50, 53, 53, 53, 63, 63, 63, 66, 67, 67, 68, 68, 73, 75, 75, 80, 86, 86, 90, 90, 92, 92, 94, 94, 98, 100, 106, 109, 114, 116, 116, 119, 120, 123, 123, 129, 129, 133, 133, 136, 147, 148, 157, 157, 160, 160, 172, 172, 175, 175, 191, 191, 194, 194, 206, 227, 252, 253, 280, 280, 283, 283, 290, 293, 293, 297, 299, 300, 300, 301], "ζ = 3/2": [35, 35, 35, 35, 41, 41, 45, 45, 45, 45, 47, 47, 49, 49, 49, 49, 51, 51, 64, 64, 64, 64, 66, 66, 71, 71, 71, 71, 81, 81, 88, 88, 88, 88, 93, 93, 93, 93, 94, 94, 107, 107, 119, 119, 121, 121, 121, 121, 121, 121, 131, 131, 131, 131, 150, 150, 159, 159, 159, 159, 173, 173, 173, 173, 193, 193, 193, 193, 214, 214, 252, 252, 280, 280, 280, 280, 294, 294, 299, 299, 299, 299, 299, 299]}}, "density_of_states": {"bin_width_cm-1": 20, "percent_of_modes": [0, 6, 16, 13, 11, 9, 9, 5, 7, 5, 2, 0, 2, 0, 11, 3]}, "mean_frequency_cm-1": 132, "mean_frequency_by_element_cm-1": {"Cs": 54, "In": 131, "Cl": 158}, "debye_temperature_of_the_mean_frequency_K": 253, "widest_gap_cm-1": 26, "branch_groups": [{"branches": 56, "range_cm-1": [0, 150], "kinetic_energy_percent": {"Cl": 53, "Cs": 32, "In": 15}}, {"branches": 8, "range_cm-1": [156, 178], "kinetic_energy_percent": {"Cl": 90}}, {"branches": 6, "range_cm-1": [188, 232], "kinetic_energy_percent": {"Cl": 91}}, {"branches": 2, "range_cm-1": [251, 253], "kinetic_energy_percent": {"Cl": 92}}, {"branches": 12, "range_cm-1": [279, 310], "kinetic_energy_percent": {"Cl": 80, "In": 19}}], "zero_point_energy_meV_per_atom": 24.5, "vibrational_free_energy_meV_per_atom": {"50 K": 23, "100 K": 16, "200 K": -11, "298 K": -49, "600 K": -210, "1000 K": -484}, "vibrational_entropy_J_per_K_mol_atoms": {"50 K": 7.9, "100 K": 18.4, "200 K": 32.7, "298 K": 42.1, "600 K": 59.1, "1000 K": 71.7}, "isochoric_heat_capacity_J_per_K_mol_atoms": {"50 K": 11.5, "100 K": 18.3, "200 K": 22.7, "298 K": 23.8, "600 K": 24.7, "1000 K": 24.8}, "isochoric_specific_heat_at_298_K_J_per_g_K": 0.352, "mean_on_site_force_constant_N_per_m": {"Cs": 25, "In": 172, "Cl": 65}, "rms_displacement_along_one_axis_at_298_K_Å": {"Cs": 0.161, "In": 0.129, "Cl": 0.153}, "rms_displacement_along_one_axis_at_0_K_Å": {"Cs": 0.051, "In": 0.043, "Cl": 0.064}, "rms_displacement_by_axis_at_298_K_Å": {"Cs": {"c": 0.173, "perpendicular to c": 0.155}, "In": {"c": 0.133, "perpendicular to c": 0.127}, "Cl": {"c": 0.158, "perpendicular to c": 0.15}}}, "ground_state": {"method": "r²SCAN+rVV10", "program": "dft", "energy_above_hull_meV_per_atom": 0, "magnetic_order": "none"}, "notes_on_the_results": {"notes": ["The zone's boundary is listed only where a wave doubles the cell. The softest mode there has 47% of its kinetic energy on Cs, 29% on Cl and 25% on In, and moves the atoms mostly along c. Cs moves furthest."]}, "run_times": {"this_property": ["r²SCAN+rVV10 single point (28 atoms, 16 k-points): 29 s on 4 vCPUs (AMD EPYC).", "r²SCAN+rVV10 single point, 68 runs: from 14 s (28 atoms, 16 k-points) to 50 s (56 atoms, 8 k-points) on 16 vCPUs, summing to 28 min.", "r²SCAN DFPT permittivity and Born charges with their ground state (28 atoms, 3×3×3 k-mesh, further k-points of its own for the field's response): 37 s on 16 vCPUs (AMD EPYC).", "phonopy, phonon spectrum and thermal properties from given force constants (28 atoms): 4 s on 4 vCPUs (AMD EPYC).", "phonopy, phonon density of states from given force constants (28 atoms): 2 s on 4 vCPUs (AMD EPYC).", "phonopy, phonon dispersion from given force constants (28 atoms): 2 s on 4 vCPUs (AMD EPYC).", "Together these used 7.8 vCPU-hours."]}}